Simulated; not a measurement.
{"property": "adsorption energy", "adsorbate": "PH3", "adsorbate_name": "phosphine", "adsorbate_formula": "H3P", "surface": "bare TiC(100)", "series": ["Adsorption of the hydrides of Si, P, S and Cl on bare TiC(100), changing the element", "Adsorption of PH3 on the bare (100) faces of cubic nitrides and carbides, changing the compound"], "definition": "The energy of the slab with one adsorbate, less those of the relaxed clean slab and the free adsorbate, so that a negative one means binding. It has no zero-point, thermal or spin–orbit term.", "method": "Plane-wave PAW DFT, with a dipole correction and Gaussian smearing of 0.2 eV, extrapolated to none. r²SCAN+rVV10 relaxed the slabs at a cutoff of 570 eV with a shifted 2×2 mesh, and their energies are single points with a Γ-centred 3×3 mesh. rev-vdW-DF2, vdW-DF2 and RPBE each relaxed the lowest structure and its references again, with no search of its own (so a looser form may be lower in it) and with the slab scaled to its own lattice, at 510 eV (570 for vdW-DF2). The free adsorbate is in a box, at Γ with 0.01 eV of smearing. The DFT code's cutoffs are the middle of a smooth edge, and its single points have its search for lower electronic states. The slab's runs have no spin.", "slab": "The slab was cut from the bulk crystal, with 4 atomic layers. The lowest 2 are held at the bulk's places. Its cell has 52 Ti and 52 C, and one adsorbate on one side, which is 0.82 per nm².", "search": "The learned potential PET-MAD with D3 and another learned potential proposed poses from 208 starts and 48 further moves. DFT took a few steps in 12 trials, and went on to relax 7. The search was for the whole molecule, and didn't look for its reactions, whose products may lie much lower. Starts were put in contact, so a barrier may lie between the gas and a structure here.", "known_errors": "Against 5 measured energies of small molecules on RuO₂, IrO₂ and TiN, r²SCAN+rVV10 failed our check. It missed them by 0.47 eV on average (41% of their mean), mostly binding too strongly. The other methods' errors in the energies were 31% in rev-vdW-DF2, 17% in vdW-DF2 and 36% in RPBE. None of those adsorbates had P. Against the RPA on its own structures, on Cu, Ru, Mo and TiN, r²SCAN+rVV10 bound molecules more strongly by 0.42 eV on average (44%, in 38 cases), and atoms and radicals by 0.45 eV (12%, in 17). rev-vdW-DF2 did so by 21% and 13%. In 70 random cases, two searches that were at least as thorough as this one differed by over 0.05 eV in five (by up to 1.2 eV, or about 50%), and in a sixth only one of them found a minimum with the molecule whole. So a lower structure is missed in a few per cent or more. In 25 cases, 1.3 to 2 times the area moved the energy by 0.02 eV on average (1%), and 0.19 at most. On ten metallic faces two more held layers moved CO's and O's energies by 0.06 eV on average (2%), and by 0.13 at most.", "adsorption_energy_eV": {"r²SCAN+rVV10": -0.7, "rev-vdW-DF2": -0.66, "vdW-DF2": -0.5, "RPBE": -0.2}, "agreement": "The 4 functionals agree on the sign. They span 0.50 eV, or 71% of r²SCAN+rVV10's value.", "lower_product_from_another_start": {"about": "So in r²SCAN+rVV10 the whole adsorbate is at best metastable. The barrier to this wasn't calculated and may be high, and other products may lie lower.", "binding": "It is split into PH2 (bonded to the surface's C and Ti) and H (bonded to the surface's C). Within the adsorbate 1 P–H bond opened.", "energy_from_the_same_zero_eV": {"r²SCAN+rVV10": -1.57, "rev-vdW-DF2": -1.35, "vdW-DF2": -0.75, "RPBE": -0.71}}, "in_r²SCAN+rVV10": {"geometry": {"about": "A bond here is a distance within 0.4 Å of the sum of two covalent radii, or 0.3 Å with H.", "binding": "Its P is bonded to 1 Ti of the surface.", "bonds_to_the_surface": {"adsorbate P (which had bonds to 3 H) to surface Ti (which had 5 C among its neighbours)": {"ang": [2.65], "bond_index_ICOBI": [0.36]}}, "height_of_its_lowest_P_over_the_outermost_C_and_Ti_ang": 2.65, "its_most_changed_bonds_free_and_adsorbed_ang": {"P–H": [[1.419, 1.414], [1.419, 1.414], [1.419, 1.417]]}, "angles_free_and_adsorbed_deg": {"at its bonded P": [[92.8, 92.8, 92.8], [96.5, 96.5, 96.6]]}, "largest_move_in_the_slab_but_for_H_ang": {"Ti": 0.07}, "shortest_distance_to_its_periodic_images_ang": 8.94}, "parts_of_the_energy_eV": {"straining_the_slab": 0.04, "straining_the_adsorbate": 0.03, "joining_the_two_in_those_shapes": -0.77}, "rVV10's_term_within_the_whole_eV": -0.19, "bader_charges_e": {"net_on_the_adsorbate's_atoms": 0.01, "at_its_closest_bonds_before_and_after": {"adsorbate P (which had bonds to 3 H)": [1.52, 1.54], "surface Ti (which had 5 C among its neighbours)": [1.78, 1.78]}}, "dipole_of_the_free_adsorbate_debye": 0.64, "work_function_clean_and_covered_eV": [4.51, 4.1], "d_band_centre_of_the_clean_site_from_the_fermi_level_eV": {"Ti": 1.78}, "vibrations": {"about": "Harmonic and unscaled. The slab is fixed but for atoms bonded to the adsorbate (unless 6.5 or more times as heavy as their partner), so some modes are partly the slab's. The zero-point change is with all of it fixed. The adsorbed list has only modes with over 12% of their kinetic energy on the adsorbate. Modes against the surface are rough, and those under 100 cm⁻¹ aren't listed.", "free_per_cm": [2404, 2403, 2392, 1132, 1132, 1000], "adsorbed_per_cm": [2421, 2415, 2397, 1116, 1111, 995, 399, 396, 153], "change_of_zero_point_energy_on_adsorption_eV": 0.07}, "other_relaxed_structures": [{"binding": "Its P is bonded to 1 C of the surface.", "closest_bonds": ["adsorbate P (which had bonds to 3 H) to surface C (which had bonds to 5 Ti), 1.69 Å"], "energy_from_the_same_zero_eV": -0.59}, {"binding": "No atom of it is within bonding distance of the surface, and it has no ordinary hydrogen bond.", "energy_from_the_same_zero_eV": -0.27}], "structure": {"about": "In Å, from the slab's nearest atom, with z along the outward normal.", "cell_ang": [[11.016, 0.0, 0.0], [0.0, 11.016, 0.0], [0.0, 0.0, 24.0]], "adsorbate": ["P 0.16 0.04 2.64", "H 1.02 -0.88 3.30", "H 0.65 1.20 3.28", "H -0.96 -0.15 3.48"], "nearest_atoms_of_the_slab": ["Ti 0.00 0.00 0.00", "C 2.13 0.43 0.04", "C -0.43 2.13 0.04", "C 0.43 -2.13 0.04", "C -2.13 -0.43 0.04", "Ti 1.70 2.55 -0.07", "Ti 2.55 -1.70 -0.07", "Ti -2.55 1.70 -0.07", "Ti -1.70 -2.55 -0.07", "Ti 0.85 -4.23 -0.07"]}}, "as_the_other_functionals_relaxed_it": {"rev-vdW-DF2": {"lattice_longer_by_percent": 0.0, "bond_from_its_P_to_Ti_ang": 2.64}, "vdW-DF2": {"lattice_longer_by_percent": 2.0, "bond_from_its_P_to_Ti_ang": 2.76}, "RPBE": {"lattice_longer_by_percent": 0.9, "bond_from_its_P_to_Ti_ang": 2.74}}, "orbital_levels_from_the_vacuum_eV": {"about": "An empty level within 1.2 eV of the vacuum is left out.", "r²SCAN+rVV10": {"free_adsorbate": {"highest_filled": -6.95}}}, "runs_below": "They are those on the slab with its adsorbate, and any that ran out of memory. The references' had like inputs, and are left out with their warnings. The first steps were stopped after six on purpose, which the DFT code can call a failure.", "run_times": ["relaxations with a learned potential, and not DFT (108 atoms): 18 s on one shared H100.", "search for poses with the learned potential PET-MAD-S 1.6.0 and D3 (108 atoms): 736 s on 16 vCPUs (Intel Xeon).", "r²SCAN+rVV10 first steps from several poses in the DFT code, 4 runs (108 atoms): 503 to 1,497 s each on 8 vCPUs (Intel Xeon).", "r²SCAN+rVV10 relaxation, 3 runs (108 atoms): 140 to 158 s each on 8 vCPUs (AMD EPYC, Intel Xeon).", "r²SCAN+rVV10 forces at displaced structures, for vibrations, in the DFT code (108 atoms): 3,181 s on 8 vCPUs (Intel Xeon).", "run in the DFT code that needed more memory, 2 runs: 390 to 846 s each on 8 vCPUs (AMD EPYC, Intel Xeon).", "r²SCAN+rVV10 single point (108 atoms): 353 s on 16 vCPUs (AMD EPYC).", "r²SCAN+rVV10 single point, 3 runs (108 atoms): 324 to 639 s each on 8 vCPUs (AMD EPYC, Intel Xeon).", "rev-vdW-DF2 relaxation, 2 runs (108 atoms): 80 to 398 s each on 8 vCPUs (AMD EPYC, Intel Xeon).", "rev-vdW-DF2 single point, 2 runs (108 atoms): 125 to 130 s each on 8 vCPUs (AMD EPYC).", "vdW-DF2 relaxation, 2 runs (108 atoms): 154 to 596 s each on 8 vCPUs (AMD EPYC, Intel Xeon).", "vdW-DF2 single point, 2 runs (108 atoms): 123 to 331 s each on 8 vCPUs (AMD EPYC, Intel Xeon).", "RPBE relaxation, 2 runs (108 atoms): 101 to 277 s each on 8 vCPUs (AMD EPYC, Intel Xeon).", "RPBE single point, 2 runs (108 atoms): 97 to 117 s each on 8 vCPUs (AMD EPYC, Intel Xeon)."]}